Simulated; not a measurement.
{"subject": "Diffusion of one Ag adatom on monolayer WS₂", "series": ["Adatoms on monolayer WS₂, in which the adatom changes", "Ag adatoms on free-standing monolayers, in which the monolayer changes"], "substrate": "The cell has W₁₆S₃₂ and one adatom, in 12.68 × 12.68 Å at 60°, and is 18.6 Å high. The sheet is free-standing, with no atom held, and its unstrained r²SCAN+rVV10 lattice constant is 3.170 Å. The clean slab was relaxed in each semilocal method, also from one random shake, which found nothing lower by over 0.02 eV.", "method": {"r²SCAN+rVV10": "Plane-wave PAW in the DFT code, with a cutoff of 450 eV (the middle of a smooth one), 2 × 2 k-points centred on Γ, Gaussian smearing of 0.01 eV extrapolated to zero, and a dipole correction. Spin is collinear, with a free moment. Each site and saddle is converged to 0.03 eV/Å on DFT's own forces, and each saddle's DFT curvature along its path is negative or nearly zero, unless a doubt says otherwise. Forces had an SCF tolerance of 1e-6 eV an atom, which is looser than the default. Each energy had the default, and the program's search for lower electronic states.", "rev-vdW-DF2": "Converged in the same way at its own lattice constant (+0.1%), with a cutoff of 420 eV. Its points began at r²SCAN+rVV10's, and it had no search of its own for other sites or paths.", "PBEsol": "Converged in the same way at its own lattice constant (-0.8%), with a cutoff of 420 eV. Its points began at r²SCAN+rVV10's, and it had no search of its own for other sites or paths.", "HSE06+D3(BJ)": "Single points on r²SCAN+rVV10's structures, at 420 eV, with the search for lower electronic states. D3 has its published weights, under which its coefficients can jump along a path, so the barriers are HSE06's without it. Only each route's highest saddle was repeated.", "search": "The learned potential PET-MAD-S v1.6.0 and then PET-OMat-S v1.0.0, corrected to this case's 26 r²SCAN+rVV10 points, proposed the structures. From 6 unlike places it found 2 sites and traced 2 paths between sites. Exchange with the surface's atoms isn't covered. Every energy here is DFT's, but which sites a saddle joins, and the stability of each point in other directions, rest on that corrected potential.", "left_out": "The energies have no zero-point or thermal part, and no spin–orbit coupling. The cell is neutral, and the surface has no defects but those named."}, "known_errors": ["Against 87 measured barriers on flat faces, mostly of metals, r²SCAN+rVV10's median error is 26% (0.08 eV), more often too high than too low, which misses our mark of 20%. Between cases that share an adatom or a substrate and differ by over 0.1 eV, it has the right order in 169 of 186 pairs, with a mean error of 47% of the mean difference. The measurements have errors too, and those of different laboratories sometimes differ severalfold. Only 9 of them aren't on metals (Ge(001), Si(001), TiO2(110), graphene), and there the median error is 31% (0.09 eV), or 26% in PBEsol.", "Against 26 measured adsorption energies of metal atoms, nearly all on metals, r²SCAN+rVV10's median error is 26% (0.53 eV; always guessing the measured median gives 15%), and it binds too strongly in 21. That misses our mark of 10%.", "A harder search from other starts, begun on another potential, was made for 10 random cases of this sort. It changed 1 of 8 barriers by over 0.03 eV (+0.03 eV), and 1 more had a value in only one of the searches. Rearranged structures are only met by chance, and it met one over 0.1 eV below the usual search's lowest in none of those cases. In one its lowest site was 0.4 eV (15%) higher.", "In 5 random cases on sheets, a wider cell changed barriers by a mean of 0.01 eV (2% of their mean size) and at most 0.02 eV, and adsorption energies by a mean of 0.03 eV (1% of their mean size) and at most 0.08 eV. In 1 case the larger cell gave no barrier."], "meanings": "An adsorption energy is from the clean slab and the free atom, and is negative where the atom binds. A barrier for hopping is the highest saddle on the lowest route that was found from the adatom's lowest site to a copy of it, less that site's energy. A structure counts as rearranged, and not as a site, if an atom of the slab has left its place, or if the adatom lies over 2 Å below where it would touch the slab from above (by covalent radii).", "energies_eV": {"barrier for hopping, in the easiest direction": {"r²SCAN+rVV10": 0.058, "rev-vdW-DF2": 0.053, "PBEsol": 0.068, "HSE06": 0.04}, "adsorption energy": {"r²SCAN+rVV10": -0.704, "rev-vdW-DF2": -0.578, "PBEsol": -0.674, "HSE06+D3(BJ)": -0.714}}, "agreement_between_methods": ["The barrier for hopping spans 0.028 eV among these 4 methods, or 51% of their mean size.", "The adsorption energy spans 0.136 eV among these 4 methods, or 20% of their mean size.", "They agree on the sign of each energy that more than one of them gives."], "rates_per_second": {"about": "At 25, 100, 250 and 400 °C, for crossing one copy of that saddle from the site that its barrier counts from, by transition-state theory with no tunnelling or recrossing. Every method takes r²SCAN+rVV10's prefactors, which treat the adatom alone, on a held slab, as a quantum harmonic oscillator. The prefactors haven't been checked against measurements, and an error of 0.1 eV in a barrier changes a rate 49-fold at 25 °C and 5.6-fold at 400 °C.", "hopping, in the easiest direction": {"prefactor": "8.3e11, 8.3e11, 8.3e11, 8.3e11 (from vibrations of 0.9, 0.9 and 2.2 THz at the site, and 1.0 and 2.1 THz across the saddle)", "note": "The barrier is under 3 kT from 25 °C in r²SCAN+rVV10, rev-vdW-DF2, PBEsol and HSE06. The motion is then no longer by separate hops, and the rate is only a scale.", "r²SCAN+rVV10": "8.7e10, 1.4e11, 2.3e11, 3.1e11", "rev-vdW-DF2": "1.1e11, 1.6e11, 2.6e11, 3.3e11", "PBEsol": "5.9e10, 1.0e11, 1.8e11, 2.6e11", "HSE06": "1.8e11, 2.4e11, 3.4e11, 4.2e11", "fastest_over_slowest": "3, 2.4, 1.9, 1.6"}}, "routes_in_r²SCAN+rVV10": {"barrier for hopping, in the easiest direction": "Routes of this height span the whole plane. On the corrected potential one of them has 2 moves, of 1.8 and 1.8 Å, and advances by (3.2, 0.0) Å."}, "sites_and_saddles_in_r²SCAN+rVV10": {"lowest site": {"place": "a hexagon's centre", "nearest_neighbours_A": "1 S at 2.77, 2 S at 2.78", "height_over_the_clean_slab's_outermost_atom_A": 2.1, "most_displaced_atom_of_the_slab": "S, by 0.01 Å", "adatom's_Bader_charge_e": 0.2, "adatom's_Hirshfeld_moment_muB": 0.53, "cell's_moment_muB": 1.0, "highest_filled_and_lowest_empty_level_at_the_sampled_k_points_from_the_vacuum_eV": {"r²SCAN+rVV10": [-4.36, -3.9], "HSE06+D3(BJ)": [-4.28, -3.61]}, "atoms_around_the_adatom_A": "Ag 0.00 0.00 0.00; S 0.00 1.82 -2.09; S -1.58 -0.92 -2.09; S 1.58 -0.92 -2.09; W 1.58 0.91 -3.66; W -1.58 0.91 -3.66; W 0.00 -1.83 -3.66"}, "saddle of the hop": {"energy_over_the_lowest_site_eV": 0.058, "place": "0.6 Å from the site above W", "nearest_neighbours_A": "2 S at 2.70, 1 S at 3.25, 1 S at 3.74, 1 W at 3.78", "height_over_the_clean_slab's_outermost_atom_A": 2.17, "most_displaced_atom_of_the_slab": "S, by 0.01 Å", "adatom's_Bader_charge_e": 0.18, "adatom's_Hirshfeld_moment_muB": 0.57, "cell's_moment_muB": 1.0, "highest_filled_and_lowest_empty_level_at_the_sampled_k_points_from_the_vacuum_eV": {"r²SCAN+rVV10": [-4.42, -3.91], "HSE06+D3(BJ)": [-4.32, -3.6]}, "adatom's_rough_share_of_the_motion_along_the_path": 0.98, "atoms_around_the_adatom_A": "Ag 0.00 0.00 0.00; S 1.58 0.31 -2.16; S -1.59 0.31 -2.16; S 0.00 -2.43 -2.16; S 0.00 3.06 -2.16; W 0.00 -0.60 -3.73"}, "other site 1": {"energy_over_the_lowest_site_eV": 0.05, "place": "the site above W", "nearest_neighbours_A": "3 S at 2.79, 1 W at 3.68", "height_over_the_clean_slab's_outermost_atom_A": 2.11, "most_displaced_atom_of_the_slab": "S, by 0.01 Å", "adatom's_Bader_charge_e": 0.19, "adatom's_Hirshfeld_moment_muB": 0.55, "cell's_moment_muB": 1.0, "highest_filled_and_lowest_empty_level_at_the_sampled_k_points_from_the_vacuum_eV": {"r²SCAN+rVV10": [-4.4, -3.9]}, "atoms_around_the_adatom_A": "Ag 0.00 0.00 0.00; S -1.58 0.91 -2.10; S 0.00 -1.83 -2.10; S 1.59 0.91 -2.10; W 0.00 0.00 -3.68; S -3.17 -1.83 -2.11; S 0.00 3.66 -2.11; S 3.17 -1.83 -2.11"}}, "clean_surface": {"band_edges_on_a_Γ_centred_3x3_mesh_from_the_vacuum_eV": {"r²SCAN+rVV10": [-5.95, -3.98], "HSE06+D3(BJ)": [-6.12, -3.79]}, "the_same_at_the_k_points_of_the_adatom's_runs,_which_can_miss_the_edges": {"r²SCAN+rVV10": [-5.98, -3.7], "HSE06+D3(BJ)": [-6.19, -3.47]}}, "free_atom": {"moment_muB": {"r²SCAN+rVV10": 1.0, "rev-vdW-DF2": 1.0, "PBEsol": 1.0, "HSE06+D3(BJ)": 1.0}}, "run_times": ["r²SCAN+rVV10 scan of a sheet's lattice constant in the DFT code (3 atoms): 13 s on 8 vCPUs (AMD EPYC).", "r²SCAN+rVV10 relaxation of a clean slab (48 atoms): 66 s on 16 vCPUs (AMD EPYC).", "search for sites and paths on the learned potential PET-MAD-S v1.6.0 (49 atoms): 58 s on 8 vCPUs (Intel Xeon).", "r²SCAN+rVV10 single points that steer the search in the DFT code, 5 runs (49 atoms): 23 to 103 s each on 16 vCPUs (AMD EPYC, AMD EPYC 9755).", "search for sites and paths on the learned potential PET-OMat-S v1.0.0, corrected to the DFT points so far, 3 runs (49 atoms): 64 to 96 s each on 8 vCPUs (AMD EPYC).", "r²SCAN+rVV10 points that settle a minimum, and its search for lower states, in the DFT code, 2 runs (49 atoms): 137 to 744 s each on 16 vCPUs (AMD EPYC, Intel Xeon).", "r²SCAN+rVV10 points that settle a saddle, and its search for lower states, in the DFT code (49 atoms): 214 s on 16 vCPUs (AMD EPYC).", "r²SCAN+rVV10 single point of a clean slab, with the search for lower states, in the DFT code (48 atoms): 67 s on 16 vCPUs (AMD EPYC).", "r²SCAN+rVV10 states of a free atom in the DFT code (1 atoms): 28 s on 8 vCPUs (AMD EPYC).", "r²SCAN+rVV10 single point of a clean slab, for its band edges, in the DFT code (48 atoms): 16 s on 32 vCPUs (Intel Xeon).", "r²SCAN+rVV10 single points for the adatom's vibrations in the DFT code, 2 runs (49 atoms): 235 to 309 s each on 16 vCPUs (AMD EPYC 9755, Intel Xeon).", "rev-vdW-DF2 scan of a sheet's lattice constant in the DFT code (3 atoms): 23 s on 8 vCPUs (AMD EPYC).", "rev-vdW-DF2 relaxation of a clean slab, 2 runs (48 atoms): 11 to 73 s each on 16 vCPUs (AMD EPYC, Intel Xeon 6975P-C).", "rev-vdW-DF2 single point of a clean slab, with the search for lower states, in the DFT code (48 atoms): 62 s on 16 vCPUs (Intel Xeon).", "rev-vdW-DF2 states of a free atom in the DFT code (1 atoms): 23 s on 8 vCPUs (AMD EPYC).", "rev-vdW-DF2 points that settle a minimum, and its search for lower states, in the DFT code, 2 runs (49 atoms): 79 to 163 s each on 16 vCPUs (AMD EPYC, Intel Xeon).", "rev-vdW-DF2 points that settle a saddle, and its search for lower states, in the DFT code (49 atoms): 280 s on 16 vCPUs (Intel Xeon).", "PBEsol scan of a sheet's lattice constant in the DFT code (3 atoms): 12 s on 8 vCPUs (AMD EPYC).", "PBEsol relaxation of a clean slab, 2 runs (48 atoms): 9 to 92 s each on 16 vCPUs (AMD EPYC, Intel Xeon).", "PBEsol single point of a clean slab, with the search for lower states, in the DFT code (48 atoms): 34 s on 16 vCPUs (AMD EPYC).", "PBEsol states of a free atom in the DFT code (1 atoms): 9 s on 8 vCPUs (AMD EPYC).", "PBEsol points that settle a minimum, and its search for lower states, in the DFT code, 2 runs (49 atoms): 65 to 73 s each on 16 vCPUs (AMD EPYC, Intel Xeon).", "PBEsol points that settle a saddle, and its search for lower states, in the DFT code (49 atoms): 97 s on 16 vCPUs (AMD EPYC).", "HSE06+D3(BJ) single point of a clean slab, with the search for lower states, in the DFT code (48 atoms): 701 s on 32 vCPUs (AMD EPYC 9755).", "HSE06+D3(BJ) states of a free atom in the DFT code (1 atoms): 20 s on 8 vCPUs (AMD EPYC).", "HSE06+D3(BJ) single point of a clean slab, for its band edges, in the DFT code (48 atoms): 32 s on 32 vCPUs (Intel Xeon).", "HSE06+D3(BJ) single points, with the search for lower states, in the DFT code (49 atoms): 871 s on 32 vCPUs (AMD EPYC 9755)."]}